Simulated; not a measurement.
{"material": "amorphous Ta₅₈Al₄₂ oxide", "family": "optical oxide films and glasses", "design": {"base": "Ta", "second": "Al", "second_percent": 42, "third": null, "third_percent": 0, "fourth": null, "fourth_percent": 0}, "nominal_atomic_percent": {"Al": 13.64, "O": 67.53, "Ta": 18.83}, "method": "The learned potential PET-MAD-S 1.6 cooled 6 melts of about 98 atoms (starting temperature 3800 to 4300 K) at 85 to 94 K/ps, with its pressure corrected to DFT's, to 45% of their starting temperature, and then to 300 K in a few ps. r²SCAN+rVV10 then relaxed each glass's atoms and volume at 0 K. Springs kept the hot anions from pairing. So fast a quench leaves more disorder than a real glass has, and the composition may really crystallise or unmix. VASP then calculated the cells in r²SCAN+rVV10 at one k-point, without spin. A cell counts as relaxed if no force is over 0.15 eV/Å. A learned potential proposes how the ions follow a strain or a field, and directions in which it slides are pinned. That can leave one cell's modulus a fifth too high. The moduli are Voigt's averages, an upper bound. Neighbours are counted within 1.32 times the cation's usual distance to its three nearest anions, and their means are over the cations. The mean bond length averages each kind of bond's median. The formation energy is from the elements' crystals and molecules, whose runs had their own cutoff and k-meshes, with no correction. The electrons' responses are plain r²SCAN's. The spectrum is of independent electrons on a finer mesh, with the empty bands raised by HSE06's shift. Tauc's line is fitted where α is 30,000 to 200,000 per cm, and no gap is given where it ends well below the cells' lowest transitions. The index is at 633 nm, from ε∞ in a finite field, with that spectrum's dispersion.", "check_against_measurements": {"summary": "Against measurements on dense films and bulk glasses of oxides and oxynitrides, this method's mean error, and its root-mean-square error in a change, were: density 1% low and 5% (45 cases); Young's modulus 18% low and 21% (29 cases); index 1% high and 3% (34 cases); dielectric constant κ 3% low and 37% (76 cases); Tauc gap 13% low and 23% (31 cases, and 1 with no value). Over amorphous materials of all sorts, they were 1% high and 2% for 50 bond lengths, and 1% high and 13% for 53 coordination numbers. No formation energy or thermal conductivity was compared.", "properties": {"density": {"bar": "met", "least_change_taken_as_resolved": "12%"}, "Young's modulus": {"bar": "missed, with an error in a change of 21% (23% among films), against a bar of 11% and 64% for predicting no change", "least_change_taken_as_resolved": "26%"}, "refractive index": {"bar": "missed, with an error in a change of 4.1% among films, against a bar of 3.5% and 19% for predicting no change", "least_change_taken_as_resolved": "7%"}, "dielectric constant κ": {"bar": "missed, with an error in a change of 37% (45% among films), against a bar of 15% and 90% for predicting no change", "least_change_taken_as_resolved": "57%"}, "Tauc gap": {"bar": "missed, with an error in a change of 23%, against a bar of 9% and 39% for predicting no change", "least_change_taken_as_resolved": "26%"}, "mean bond length": {"bar": "missed, with an error in a change of 2.7% among films, against a bar of 2% and 22% for predicting no change", "least_change_taken_as_resolved": "4%"}, "mean coordination number": {"bar": "missed, with an error in a change of 13% (15% among films), against a bar of 10% and 69% for predicting no change", "least_change_taken_as_resolved": "17%"}}}, "density_g_per_cm3": {"mean": 6.154, "standard_error": 0.141, "cells": 6}, "youngs_modulus_gpa": {"mean": 98.473, "standard_error": 10.822, "cells": 6}, "refractive_index": {"mean": 1.908, "standard_error": 0.029, "cells": 4}, "static_dielectric_constant": {"mean": 12.34, "standard_error": 1.094, "cells": 4}, "tauc_gap_ev": {"mean": 4.969, "standard_error": 0.082, "cells": 4}, "mean_coordination": {"mean": 5.177, "standard_error": 0.099, "cells": 6}, "mean_bond_length_angstrom": {"mean": 1.903, "standard_error": 0.009, "cells": 6}, "formation_energy_ev_per_atom": {"mean": -3.076, "standard_error": 0.008, "cells": 6}, "reuss_lower_bound_on_youngs_modulus_gpa": 85.777, "neighbours": {"Al": {"O": {"number": 4.58, "median_distance_angstrom": 1.803}}, "O": {"Al": {"number": 0.93, "median_distance_angstrom": 1.803}, "Ta": {"number": 1.561, "median_distance_angstrom": 1.962}}, "Ta": {"O": {"number": 5.613, "median_distance_angstrom": 1.962}}}, "spectrum": {"note": "Near and below the gap it includes the defect states that so fast a quench leaves.", "photon_energy_ev": [4.0, 4.5, 5.0, 5.5, 6.0, 6.5, 7.0, 7.5, 8.0], "epsilon_2": [0.0, 0.001, 0.061, 0.486, 1.702, 3.008, 3.884, 4.133, 3.886]}, "notes_on_the_results": {"remarks": ["HSE06's highest filled and lowest empty levels at Γ, which may be a defect's, lie 4.86, 4.83, 4.75, 4.68 eV apart in the cells. It puts the six levels on each side of the gap 1.11 eV further apart, on average, than r²SCAN does.", "Tauc's line is fitted to the cells' mean r²SCAN spectrum of independent electrons, raised by that much, where α is 30,000 to 200,000 cm⁻¹. α first reaches 10,000 cm⁻¹ at 5.05 eV and 100,000 cm⁻¹ at 5.70 eV.", "The cells' own indices are 1.885, 1.843, 1.921, 1.979, and those cells' mean density is 6.080 g/cm³."]}, "run_times": ["melt and quench on the learned potential PET-MAD-S 1.6 (with VASP's single points, to correct its pressure), 6 runs (98 to 99 atoms): 3,941 to 5,619 s each on 4 vCPUs (AMD EPYC, Intel Xeon).", "r²SCAN+rVV10 relaxation in VASP, 6 runs (98 to 99 atoms): 377 to 1,003 s each on 16 vCPUs (AMD EPYC, Intel Xeon).", "r²SCAN response to a field in VASP, 4 runs (98 to 99 atoms): 983 to 2,695 s each on 16 vCPUs (AMD EPYC, Intel Xeon).", "r²SCAN+rVV10 force constants in VASP, 4 runs (98 to 99 atoms): 425 to 1,130 s each on 16 vCPUs (AMD EPYC).", "r²SCAN+rVV10 elastic constants in VASP, 6 runs (98 to 99 atoms): 780 to 1,467 s each on 16 vCPUs (AMD EPYC, Intel Xeon).", "HSE06 levels in VASP, 4 runs (98 to 99 atoms): 114 to 232 s each on 16 vCPUs (AMD EPYC, Intel Xeon).", "r²SCAN optical spectrum in VASP, 4 runs (98 to 99 atoms): 412 to 743 s each on 16 vCPUs (AMD EPYC, Intel Xeon)."]}